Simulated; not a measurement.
{"material": "TiS on α-Ga₂O₃(0001)", "family": "contacts to zinc oxide and gallium oxide", "design": {"semiconductor": "alpha-Ga2O3", "face": "(0001)", "contact": "TiS"}, "name": "TiS on α-Ga₂O₃(0001)", "semiconductor": "alpha-Ga2O3", "semiconductor_face": "(0001)", "contact": "TiS", "contact_structure": "relaxed from COD 9008918", "contact_space_group": "P6_3/mmc", "spin": "none, so any magnetic order is left out", "terminating_element": null, "segregated_element": null, "method": "Periodic cells of alternating semiconductor and contact, each with two interfaces and its own orientation of the contact, which takes the strain. The learned potential PET-MAD chose each cell's endings and arrangement. Our DFT code then relaxed all but the semiconductor's middle in r²SCAN (PAW, 480 eV). A barrier joins r²SCAN's Fermi level to the bulk's HSE06 band edges through the electrostatic potential in that middle, with spin–orbit coupling in the valence edge. It and the interface energy are means of the cell's two interfaces. The interface energy is against the bulk semiconductor and the strained contact, whose strain energy is the learned potential's, at the chemical potentials given, which are in the middle of any range that is left free, and against the pure element for any added atoms. That with no reservoir has each cell at the potentials that favour it least, of those that the two crystals allow. A relaxation has settled once its forces are under 0.12 eV/Å and the next step promises under 0.03 eV, or once they are under 0.35 eV/Å and two steps have gained under 0.03 eV.", "check_against_measurements": {"summary": "This method failed its comparison with measurements on such contacts. Against published electron barriers of 28 contacts on ZnO and β-Ga₂O₃, it was 0.57 eV off (root mean square), and 0.28 eV too low on average. The difference between two contacts was 0.75 eV off, which is worse than the 0.25 eV of predicting none, as it makes barriers vary with the metal far more than measured ones do. Compounds and interface energies are unchecked. That comparison came before the search was made to favour stoichiometric faces, and a rerun of most of its cases was still worse than predicting none. The calculated gaps of ZnO and β-Ga₂O₃ are only 2.50 and 4.19 eV, against a measured 3.35 (as quoted in Allen's thesis, University of Canterbury, 2008) and 4.88 (as quoted by Mock et al., Physical Review B 96, 245205, 2017), so hole barriers are probably too low. So these values are this method's, and aren't known to be a real contact's.", "properties": {}}, "notes": ["every interface is clean and at 0 K; the search lets the outer 3 to 4 Å of each crystal mix, which for a reactive metal can take up most or all of the contact, as that may be only 11 Å thick", "the search is short and can miss the lowest arrangement, and the barriers have no image lowering or band bending", "the k-mesh is shifted to leave out the zone's centre, so states at a band's very edge aren't sampled; a negative barrier means that the Fermi level lies in the band, and its size is rough", "VASP supplied the band edges' small steps from the k-mesh to the true extrema, and the spin–orbit shift", "in choosing the cells, any more or less O than a stoichiometric face has was priced at whichever end of the semiconductor's range of chemical potentials favours it least"], "caution": "Some of these results are doubtful; see the notes after them.", "electron_barrier_eV": 0.08, "hole_barrier_eV": 4.54, "hse06_band_gap_eV": 4.62, "interface_energy_J_per_m2": -1.7, "interface_energy_with_no_reservoir_J_per_m2": 0.82, "values_are": "means over the cells", "cells_without_a_result": 0, "barrier_standard_error_eV": 0.27, "barrier_standard_error_is": "from the 0.27 eV by which such a contact's cells usually scatter", "chemical_potentials_against_the_elements_eV": {"Ga": -2.59, "O": -1.72, "Ti": -1.59, "S": -1.59}, "cells": [{"contact_face": "(0001)", "contact_strains_percent": [-0.1, -0.1], "area_angstrom2": 64.5, "formula": "Ga60O99S35Ti38", "electron_barrier_eV": 0.08, "hole_barrier_eV": 4.54, "interface_energy_J_per_m2": -1.7, "rough_electron_barriers_at_the_semiconductors_upper_and_lower_faces_from_the_field_in_its_middle_eV": [0.01, 0.15], "k_mesh": [4, 4, 1], "largest_force_eV_per_angstrom": 0.083, "relaxation_settled": true, "thickest_mixed_layer_angstrom": 0.0, "contact_atoms": 73, "contact_atoms_over_3.6_angstrom_from_the_semiconductors": 49, "structure_from_the_learned_potential": {"lattice_angstrom": [[0.0, 8.633, 0.0], [-7.476, -4.317, 0.0], [2.472, -0.019, 40.974]], "species": ["Ti", "Ti", "Ti", "Ti", "Ti", "Ti", "Ti", "S", "S", "S", "S", "S", "S", "S", "Ti", "Ti", "Ti", "Ti", "Ti", "O", "O", "O", "O", "O", "O", "O", "O", "O", "Ga", "Ga", "Ga", "Ga", "Ga", "Ga", "O", "O", "O", "O", "O", "O", "O", "O", "O", "Ga", "Ga", "Ga", "Ga", "Ga", "Ga", "O", "O", "O", "O", "O", "O", "O", "O", "O", "Ga", "Ga", "Ga", "Ga", "Ga", "Ga", "O", "O", "O", "O", "O", "O", "O", "O", "O", "Ga", "Ga", "Ga", "Ga", "Ga", "Ga", "O", "O", "O", "O", "O", "O", "O", "O", "O", "Ga", "Ga", "Ga", "Ga", "Ga", "Ga", "O", "O", "O", "O", "O", "O", "O", "O", "O", "Ga", "Ga", "Ga", "Ga", "Ga", "Ga", "O", "O", "O", "O", "O", "O", "O", "O", "O", "Ga", "Ga", "Ga", "Ga", "Ga", "Ga", "O", "O", "O", "O", "O", "O", "O", "O", "O", "Ga", "Ga", "Ga", "Ga", "Ga", "Ga", "O", "O", "O", "O", "O", "O", "O", "O", "O", "Ga", "Ga", "Ga", "Ga", "Ga", "Ga", "O", "O", "O", "O", "O", "O", "O", "O", "O", "Ga", "Ga", "Ga", "Ga", "Ga", "Ga", "O", "O", "O", "O", "O", "O", "O", "O", "O", "Ti", "Ti", "Ti", "Ti", "Ti", "S", "S", "S", "S", "S", "S", "S", "Ti", "Ti", "Ti", "Ti", "Ti", "Ti", "Ti", "S", "S", "S", "S", "S", "S", "S", "Ti", "Ti", "Ti", "Ti", "Ti", "Ti", "Ti", "S", "S", "S", "S", "S", "S", "S", "Ti", "Ti", "Ti", "Ti", "Ti", "Ti", "Ti", "S", "S", "S", "S", "S", "S", "S"], "cartesian_positions_angstrom": [[-5.339, 0.907, -15.665], [-2.182, 0.225, -15.662], [-3.281, 3.427, -15.663], [-7.462, -1.579, -15.651], [-6.382, 4.031, -15.645], [-1.176, 5.806, -15.603], [-4.318, -2.25, -15.601], [-0.681, 7.677, -14.188], [-1.838, 2.111, -14.204], [-3.974, -0.33, -14.161], [-7.102, 0.286, -14.152], [-5.008, 2.735, -14.146], [-6.141, -2.815, -14.035], [-2.899, 5.16, -14.009], [-2.421, 7.158, -12.652], [-0.144, 2.858, -12.634], [-3.273, 3.322, -12.455], [-7.299, 4.21, -12.113], [-5.023, 0.145, -12.089], [-1.634, 0.011, -11.446], [-4.044, 1.611, -11.428], [-4.147, -1.373, -11.38], [-1.698, 2.885, -11.371], [-4.398, 4.248, -11.299], [-6.587, 2.772, -11.255], [-6.776, -0.152, -11.252], [-1.786, 6.058, -11.192], [-6.815, -2.723, -11.208], [-4.998, -2.838, -10.391], [-0.097, 5.717, -10.375], [-2.428, 1.391, -10.342], [-5.033, 2.903, -9.885], [-7.452, -1.441, -9.722], [-2.459, 7.113, -9.701], [-3.238, 0.076, -9.09], [-5.943, 1.411, -9.083], [-3.285, 2.72, -9.049], [-0.802, 4.428, -9.035], [-5.773, 4.457, -9.027], [-3.509, 5.724, -9.018], [-5.716, -1.553, -9.012], [-0.983, 1.441, -8.998], [-0.735, 7.064, -8.952], [-2.533, 4.274, -8.156], [-4.975, 0.025, -8.154], [-7.459, 4.314, -8.115], [-4.986, -2.878, -7.534], [-0.011, 5.761, -7.522], [-2.489, 1.443, -7.517], [-6.506, -0.006, -6.789], [-4.215, -1.301, -6.781], [-4.232, 1.309, -6.787], [-1.762, 5.625, -6.779], [-4.013, 4.3, -6.774], [-1.728, 3.011, -6.778], [-6.728, -2.994, -6.767], [-1.518, -0.008, -6.769], [-6.706, 3.004, -6.755], [0.0, 2.884, -5.889], [-2.494, -1.441, -5.892], [-4.984, 2.874, -5.891], [-4.981, -0.006, -5.299], [-7.476, -4.317, -5.281], [-2.494, 4.321, -5.301], [-3.243, -0.122, -4.521], [-0.764, 1.571, -4.521], [-3.467, 2.869, -4.528], [-5.735, 4.193, -4.515], [-3.259, 5.886, -4.522], [-5.961, -1.445, -4.524], [-0.751, 4.194, -4.525], [-5.746, 1.563, -4.525], [-0.977, 7.186, -4.52], [-2.492, 1.439, -3.657], [-4.984, -2.878, -3.657], [0.0, 5.755, -3.657], [0.0, 2.878, -3.064], [-2.492, -1.439, -3.064], [-4.984, 2.878, -3.064], [-6.72, 0.128, -2.24], [-1.736, 2.75, -2.24], [-6.498, -2.878, -2.24], [-1.736, 0.128, -2.24], [-4.228, -1.567, -2.24], [-1.513, 5.755, -2.24], [-4.228, 4.445, -2.24], [-6.72, 2.75, -2.24], [-4.005, 1.439, -2.24], [-4.984, 0.0, -1.417], [-7.476, -4.316, -1.417], [-2.492, 4.316, -1.417], [-2.492, 1.439, -0.823], [-4.984, 5.755, -0.823], [-7.476, 1.439, -0.823], [-0.757, 1.311, 0.0], [-5.741, -1.311, 0.0], [-0.979, 4.316, 0.0], [-3.249, 5.627, 0.0], [-0.757, 7.322, 0.0], [-3.471, 0.0, 0.0], [-5.741, 1.311, 0.0], [-3.249, 3.006, 0.0], [-5.963, 4.316, 0.0], [0.0, 2.878, 0.823], [-2.492, -1.439, 0.823], [-4.984, 2.878, 0.823], [-4.984, 0.0, 1.417], [-7.476, -4.316, 1.417], [-2.492, 4.316, 1.417], [-4.228, 1.567, 2.24], [-6.72, -0.128, 2.24], [-4.005, -1.439, 2.24], [-6.72, -2.75, 2.24], [-1.736, -0.128, 2.24], [-6.498, 2.878, 2.24], [-1.736, 5.884, 2.24], [-4.228, 4.188, 2.24], [-1.513, 2.878, 2.24], [-2.492, 1.439, 3.064], [-4.984, -2.878, 3.064], [0.0, 5.755, 3.064], [0.0, 2.878, 3.657], [-2.492, -1.439, 3.657], [-4.984, 2.878, 3.657], [-5.749, -1.566, 4.521], [-3.243, 0.124, 4.523], [-5.96, 1.445, 4.527], [-0.763, 7.065, 4.522], [-5.737, 4.438, 4.519], [-0.978, 1.449, 4.522], [-3.255, 2.747, 4.527], [-0.752, 4.438, 4.52], [-3.469, 5.766, 4.521], [-4.982, -0.001, 5.306], [-7.479, -4.313, 5.285], [-2.492, 4.319, 5.291], [-2.492, 1.44, 5.895], [-4.986, -2.872, 5.889], [-0.002, 5.749, 5.891], [-4.002, 4.326, 6.753], [-6.712, -3.022, 6.761], [-4.252, -1.305, 6.771], [-1.723, 5.618, 6.767], [-4.227, 1.301, 6.78], [-6.73, 2.994, 6.776], [-1.524, 0.008, 6.78], [-6.509, 0.011, 6.785], [-1.735, 2.998, 6.795], [-4.98, 2.882, 7.484], [-2.511, -1.448, 7.517], [-7.456, -1.45, 7.536], [-7.467, 4.305, 8.126], [-2.493, 4.325, 8.135], [-5.021, -0.001, 8.178], [-3.265, 5.892, 8.957], [-3.486, 2.848, 8.989], [-0.725, 1.566, 9.006], [-5.748, 4.203, 9.017], [-1.008, 7.223, 9.011], [-5.986, -1.445, 9.038], [-3.292, -0.088, 9.051], [-5.805, 1.529, 9.075], [-0.776, 4.198, 9.09], [-2.441, 1.447, 9.706], [-4.972, -2.871, 9.855], [-0.086, 5.803, 9.858], [-5.018, 2.88, 10.281], [-2.507, -1.436, 10.348], [-0.059, 2.877, 10.384], [-4.176, -1.605, 11.189], [-4.177, 4.352, 11.191], [-1.646, 5.673, 11.215], [-1.74, 0.1, 11.251], [-6.773, 2.712, 11.26], [-1.849, 2.696, 11.286], [-6.546, -2.844, 11.332], [-4.337, 1.607, 11.541], [-6.675, -0.189, 11.562], [-2.604, 4.348, 12.049], [-7.37, 4.35, 12.316], [-5.421, -1.392, 12.515], [-6.01, 1.334, 12.612], [-2.793, 1.112, 12.6], [-3.58, 5.77, 14.046], [-5.779, 3.359, 14.057], [-1.481, -0.37, 14.122], [-4.625, 0.205, 14.156], [-0.421, 5.196, 14.193], [-6.891, -2.261, 14.221], [-2.525, 2.826, 14.203], [-5.001, -1.7, 15.66], [-4.062, 4.02, 15.659], [-1.871, 6.434, 15.658], [-7.159, -4.127, 15.688], [-6.11, 1.555, 15.675], [-2.844, 0.871, 15.692], [-0.748, 3.37, 15.719], [-3.261, -0.976, 17.298], [-4.318, 2.118, 17.285], [-6.43, -0.358, 17.285], [-1.109, 1.484, 17.315], [-5.41, 5.183, 17.331], [-0.063, 7.019, 17.32], [-2.212, 4.583, 17.294], [-2.912, 0.876, 18.895], [-3.973, 3.947, 18.896], [-6.08, 1.48, 18.893], [-0.756, 3.348, 18.878], [-5.035, -1.58, 18.898], [-7.184, -4.078, 18.908], [-1.849, 6.425, 18.897], [-1.488, -0.357, 20.504], [-2.541, 2.724, 20.498], [-4.678, 0.258, 20.509], [-6.819, -2.213, 20.498], [-3.622, 5.801, 20.503], [-5.752, 3.331, 20.503], [-0.404, 5.191, 20.489], [-2.907, 0.884, 22.127], [-3.978, 3.945, 22.112], [-6.107, 1.487, 22.119], [-0.751, 3.35, 22.102], [-5.041, -1.588, 22.112], [-7.173, -4.072, 22.113], [-1.832, 6.424, 22.097], [-3.244, -0.987, 23.691], [-4.335, 2.109, 23.723], [-6.456, -0.357, 23.704], [-1.109, 1.504, 23.689], [-5.394, 5.188, 23.693], [-0.07, 7.017, 23.7], [-2.192, 4.581, 23.67]]}, "structure_relaxed_in_r2scan": {"lattice_angstrom": [[0.0, 8.633, 0.0], [-7.476, -4.317, 0.0], [2.484, -0.044, 40.925]], "species": ["Ti", "Ti", "Ti", "Ti", "Ti", "Ti", "Ti", "S", "S", "S", "S", "S", "S", "S", "Ti", "Ti", "Ti", "Ti", "Ti", "O", "O", "O", "O", "O", "O", "O", "O", "O", "Ga", "Ga", "Ga", "Ga", "Ga", "Ga", "O", "O", "O", "O", "O", "O", "O", "O", "O", "Ga", "Ga", "Ga", "Ga", "Ga", "Ga", "O", "O", "O", "O", "O", "O", "O", "O", "O", "Ga", "Ga", "Ga", "Ga", "Ga", "Ga", "O", "O", "O", "O", "O", "O", "O", "O", "O", "Ga", "Ga", "Ga", "Ga", "Ga", "Ga", "O", "O", "O", "O", "O", "O", "O", "O", "O", "Ga", "Ga", "Ga", "Ga", "Ga", "Ga", "O", "O", "O", "O", "O", "O", "O", "O", "O", "Ga", "Ga", "Ga", "Ga", "Ga", "Ga", "O", "O", "O", "O", "O", "O", "O", "O", "O", "Ga", "Ga", "Ga", "Ga", "Ga", "Ga", "O", "O", "O", "O", "O", "O", "O", "O", "O", "Ga", "Ga", "Ga", "Ga", "Ga", "Ga", "O", "O", "O", "O", "O", "O", "O", "O", "O", "Ga", "Ga", "Ga", "Ga", "Ga", "Ga", "O", "O", "O", "O", "O", "O", "O", "O", "O", "Ga", "Ga", "Ga", "Ga", "Ga", "Ga", "O", "O", "O", "O", "O", "O", "O", "O", "O", "Ti", "Ti", "Ti", "Ti", "Ti", "S", "S", "S", "S", "S", "S", "S", "Ti", "Ti", "Ti", "Ti", "Ti", "Ti", "Ti", "S", "S", "S", "S", "S", "S", "S", "Ti", "Ti", "Ti", "Ti", "Ti", "Ti", "Ti", "S", "S", "S", "S", "S", "S", "S", "Ti", "Ti", "Ti", "Ti", "Ti", "Ti", "Ti", "S", "S", "S", "S", "S", "S", "S"], "cartesian_positions_angstrom": [[-5.352, 0.958, -15.654], [-2.168, 0.259, -15.625], [-3.263, 3.404, -15.628], [-7.485, -1.565, -15.627], [-6.367, 4.039, -15.631], [-1.115, 5.852, -15.593], [-4.295, -2.211, -15.572], [-0.648, 7.712, -14.144], [-1.827, 2.101, -14.134], [-3.987, -0.297, -14.137], [-7.095, 0.32, -14.144], [-4.978, 2.767, -14.098], [-6.146, -2.762, -14.0], [-2.857, 5.166, -14.037], [-2.459, 7.134, -12.684], [-0.188, 2.943, -12.607], [-3.144, 3.345, -12.426], [-7.414, 4.223, -12.049], [-4.916, 0.137, -12.033], [-1.707, -0.031, -11.308], [-4.021, 1.635, -11.347], [-4.073, -1.416, -11.25], [-1.618, 2.858, -11.185], [-4.302, 4.25, -11.193], [-6.572, 2.834, -11.184], [-6.712, -0.133, -11.205], [-1.733, 6.023, -11.191], [-6.808, -2.743, -11.138], [-5.004, -2.858, -10.378], [-0.071, 5.726, -10.38], [-2.434, 1.396, -10.258], [-5.012, 2.924, -9.909], [-7.472, -1.447, -9.759], [-2.477, 7.124, -9.784], [-3.233, 0.076, -8.99], [-5.935, 1.44, -9.024], [-3.29, 2.72, -8.955], [-0.772, 4.434, -8.971], [-5.757, 4.448, -8.952], [-3.489, 5.75, -8.941], [-5.738, -1.558, -8.953], [-0.978, 1.445, -8.902], [-0.763, 7.068, -8.909], [-2.522, 4.292, -8.161], [-4.984, 0.019, -8.152], [-7.463, 4.305, -8.112], [-4.985, -2.88, -7.541], [-0.008, 5.76, -7.546], [-2.491, 1.441, -7.495], [-6.503, 0.005, -6.737], [-4.23, -1.305, -6.72], [-4.229, 1.3, -6.722], [-1.741, 5.618, -6.717], [-4.009, 4.309, -6.716], [-1.735, 3.012, -6.718], [-6.718, -3.006, -6.705], [-1.517, 0.0, -6.698], [-6.719, 2.999, -6.707], [0.004, 2.884, -5.894], [-2.496, -1.448, -5.898], [-4.987, 2.875, -5.896], [-4.982, -0.005, -5.306], [-7.478, -4.316, -5.289], [-2.492, 4.32, -5.311], [-3.25, -0.129, -4.477], [-0.757, 1.57, -4.476], [-3.47, 2.876, -4.483], [-5.741, 4.187, -4.474], [-3.251, 5.884, -4.479], [-5.964, -1.437, -4.48], [-0.756, 4.188, -4.481], [-5.739, 1.563, -4.481], [-0.98, 7.192, -4.474], [-2.492, 1.439, -3.657], [-4.984, -2.878, -3.657], [0.0, 5.755, -3.657], [0.0, 2.878, -3.064], [-2.492, -1.439, -3.064], [-4.984, 2.878, -3.064], [-6.72, 0.128, -2.24], [-1.736, 2.75, -2.24], [-6.498, -2.878, -2.24], [-1.736, 0.128, -2.24], [-4.228, -1.567, -2.24], [-1.513, 5.755, -2.24], [-4.228, 4.445, -2.24], [-6.72, 2.75, -2.24], [-4.005, 1.439, -2.24], [-4.984, 0.0, -1.417], [-7.476, -4.316, -1.417], [-2.492, 4.316, -1.417], [-2.492, 1.439, -0.823], [-4.984, 5.755, -0.823], [-7.476, 1.439, -0.823], [-0.757, 1.311, 0.0], [-5.741, -1.311, 0.0], [-0.979, 4.316, 0.0], [-3.249, 5.627, 0.0], [-0.757, 7.322, 0.0], [-3.471, 0.0, 0.0], [-5.741, 1.311, 0.0], [-3.249, 3.006, 0.0], [-5.963, 4.316, 0.0], [0.0, 2.878, 0.823], [-2.492, -1.439, 0.823], [-4.984, 2.878, 0.823], [-4.984, 0.0, 1.417], [-7.476, -4.316, 1.417], [-2.492, 4.316, 1.417], [-4.228, 1.567, 2.24], [-6.72, -0.128, 2.24], [-4.005, -1.439, 2.24], [-6.72, -2.75, 2.24], [-1.736, -0.128, 2.24], [-6.498, 2.878, 2.24], [-1.736, 5.884, 2.24], [-4.228, 4.188, 2.24], [-1.513, 2.878, 2.24], [-2.492, 1.439, 3.064], [-4.984, -2.878, 3.064], [0.0, 5.755, 3.064], [0.0, 2.878, 3.657], [-2.492, -1.439, 3.657], [-4.984, 2.878, 3.657], [-5.745, -1.568, 4.481], [-3.249, 0.129, 4.482], [-5.965, 1.439, 4.483], [-0.758, 7.067, 4.482], [-5.742, 4.442, 4.481], [-0.982, 1.441, 4.482], [-3.25, 2.748, 4.483], [-0.757, 4.444, 4.479], [-3.473, 5.755, 4.478], [-4.986, -0.002, 5.31], [-7.48, -4.314, 5.299], [-2.492, 4.317, 5.3], [-2.498, 1.439, 5.899], [-4.986, -2.879, 5.897], [-0.006, 5.754, 5.895], [-4.009, 4.307, 6.71], [-6.726, -3.018, 6.708], [-4.243, -1.304, 6.711], [-1.74, 5.621, 6.709], [-4.242, 1.31, 6.716], [-6.728, 3.002, 6.728], [-1.522, -0.003, 6.722], [-6.506, 0.006, 6.723], [-1.735, 3.007, 6.732], [-4.99, 2.873, 7.51], [-2.513, -1.447, 7.52], [-7.463, -1.445, 7.523], [-7.484, 4.301, 8.139], [-2.499, 4.321, 8.139], [-5.018, 0.004, 8.173], [-3.284, 5.888, 8.897], [-3.482, 2.842, 8.942], [-0.764, 1.571, 8.937], [-5.749, 4.213, 8.965], [-1.002, 7.186, 8.955], [-5.99, -1.452, 8.941], [-3.276, -0.083, 8.956], [-5.792, 1.553, 8.998], [-0.766, 4.213, 8.999], [-2.465, 1.44, 9.758], [-4.985, -2.857, 9.859], [-0.064, 5.781, 9.912], [-5.033, 2.896, 10.284], [-2.511, -1.439, 10.318], [-0.07, 2.89, 10.325], [-4.194, -1.564, 11.097], [-4.183, 4.376, 11.145], [-1.666, 5.672, 11.159], [-1.761, 0.105, 11.145], [-6.755, 2.708, 11.214], [-1.811, 2.75, 11.209], [-6.539, -2.801, 11.226], [-4.239, 1.613, 11.467], [-6.683, -0.1, 11.385], [-2.606, 4.346, 12.022], [-7.409, 4.49, 12.322], [-5.441, -1.304, 12.465], [-5.918, 1.313, 12.543], [-2.696, 1.061, 12.632], [-3.564, 5.781, 14.003], [-5.742, 3.355, 14.018], [-1.473, -0.4, 14.122], [-4.567, 0.211, 14.12], [-0.37, 5.206, 14.114], [-6.88, -2.272, 14.144], [-2.485, 2.84, 14.166], [-5.01, -1.684, 15.612], [-4.008, 4.009, 15.628], [-1.834, 6.398, 15.632], [-7.125, -4.11, 15.644], [-6.085, 1.538, 15.633], [-2.849, 0.878, 15.658], [-0.693, 3.392, 15.662], [-3.236, -0.984, 17.261], [-4.302, 2.125, 17.266], [-6.419, -0.359, 17.262], [-1.086, 1.49, 17.276], [-5.377, 5.185, 17.287], [-0.028, 7.022, 17.277], [-2.174, 4.579, 17.267], [-2.876, 0.875, 18.859], [-3.937, 3.958, 18.863], [-6.064, 1.485, 18.86], [-0.741, 3.341, 18.853], [-5.012, -1.59, 18.862], [-7.154, -4.072, 18.866], [-1.809, 6.421, 18.862], [-1.454, -0.363, 20.473], [-2.516, 2.72, 20.472], [-4.657, 0.255, 20.476], [-6.792, -2.218, 20.473], [-3.587, 5.81, 20.475], [-5.725, 3.336, 20.474], [-0.38, 5.194, 20.471], [-2.875, 0.867, 22.086], [-3.95, 3.951, 22.079], [-6.083, 1.502, 22.098], [-0.73, 3.343, 22.074], [-5.018, -1.6, 22.087], [-7.146, -4.078, 22.091], [-1.805, 6.43, 22.089], [-3.232, -0.987, 23.671], [-4.297, 2.119, 23.677], [-6.438, -0.352, 23.667], [-1.095, 1.5, 23.658], [-5.367, 5.189, 23.674], [-0.04, 7.026, 23.696], [-2.163, 4.578, 23.656]]}}], "notes_on_the_results": {"notes": ["in cell 1 the two interfaces together hold much more O than the semiconductor's formula gives, as the search could add and remove atoms; a real contact with less O to draw on could have another barrier", "at electron barriers under 0.27 eV the Fermi level is inside r²SCAN's own conduction band, whose electrons may hold the barrier up", "a negative interface energy may mean that the two crystals gain by reacting, or may come from where a free chemical potential was put in its range. The barrier is that of the arrangements found, and another search could give a different one", "the search could add or remove atoms at the chemical potentials given, as if from a reservoir, and the interface energy includes what that gained; had the two crystals been their only source, with pure elements left over, the same cells would give 0.82 J/m², or less if those elements reacted in turn"]}, "run_times": ["structure search with the learned potential PET-MAD (232 atoms): 821 s on 16 vCPUs (AMD EPYC).", "r²SCAN relaxation in our DFT code (232 atoms): 602 s on 16 vCPUs (AMD EPYC).", "r²SCAN single point in our DFT code (232 atoms): 3,087 s on 16 vCPUs (AMD EPYC)."]}